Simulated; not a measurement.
{"formula": "Fe6RhIr", "space_group": "P4/mmm", "property": "magnetocrystalline anisotropy and orbital moments", "method": {"name": "r²SCAN with spin–orbit coupling, in the projected form, by second variation, summed by tetrahedra, without the spins' canting", "program": "dft", "known_error": "On 20 ferromagnetic metals in our tests, given their measured structures and orders, it had the measured easy direction for 16 and the anisotropy constant within a factor of two for 10, but another order can reverse its sign. r²SCAN has no unique form for spins that can tilt. On 60 random magnets with small cells, in the DFT code but with smearing, older PAW data and coarser k-meshes, the spin–orbit part in its multicollinear form, which we trust less, differed from the projected form's by a median of 21%, and had the other sign for 6."}, "notes": ["These values belong to the calculated collinear order, which may well not be the real one, and another order would have others.", "With so heavy an element, second variation can be a third off a self-consistent result.", "The anisotropy is for 0 K, and includes the dipolar energy. We haven't tested the orbital moments against measurements.", "An element's sites are numbered as they come in the structure.", "The remaining notes are on the crystal's structure and ground state.", "r²SCAN puts the magnetic metals Cr, Fe and Co too low in energy beside many of their compounds, so one that has been made can seem unstable, most of all where that element is among its competing phases.", "The magnetic orders were compared without spin–orbit coupling, which is strong on Rh and Ir, and can change which is lowest.", "r²SCAN can give a metal moments that are too large, or that the real one lacks, and can choose the wrong order."], "structure": {"cell": {"a": 5.885, "c": 2.932}, "sites": [["Fe", "2e", 0, 0.5, 0.5], ["Fe", "4j", 0.2491, 0.2491, 0], ["Rh", "1b", 0, 0, 0.5], ["Ir", "1d", 0.5, 0.5, 0.5]], "relaxed_in": "r²SCAN", "starting_structure": "a calculated one from the Alexandria database"}, "values": {"anisotropy_constant_MJ_per_m3": -1.17, "anisotropy_energy_meV_per_magnetic_atom": -0.12, "easy_plane_at_right_angles_to": "c", "direction_is_clear_of_the_k_point_error": true, "field_that_turns_it_out_of_the_plane_T": 1.3, "spin_magnetisation_T": 2.2, "orbital_moments_μB": {"spins along c": {"Fe1": 0.065, "Fe2": 0.081, "Rh": 0.059, "Ir": 0.096}, "spins along a": {"Fe1": 0.058, "Fe2": 0.073, "Rh": 0.052, "Ir": 0.09}}}, "ground_state": {"method": "r²SCAN", "program": "dft", "energy_above_hull_meV_per_atom": 8, "magnetic_order": "ferromagnetic"}, "notes_on_the_results": {"notes": ["Spin–orbit coupling is added to the collinear state by second variation. In r²SCAN the spin moments within atomic spheres are Fe1 2.89, Fe2 3.11, Rh 0.99, Ir 0.82 μB. The magnetic atoms are taken to be those of Fe1 and Fe2.", "The spins lie in the plane at right angles to c. Along c they cost 0.123 meV per magnetic atom more, so K = −1.17 MJ/m³, to within about 0.07 from the k-points and how they are summed.", "In meV per magnetic atom, the energy along a less that along c is made of −0.113 from spin–orbit coupling in second variation with smearing, −0.014 from removing the smearing and +0.005 from the dipolar fields between the atoms (without a sample's shape). Half the change in each element's spin–orbit energy is Fe +0.136, Rh −0.010, Ir −0.223. That splits what two elements cause together equally between them, and would add up to the first part if second order were exact.", "Orbital moments are means over a site's atoms, projected on orthogonalised (Löwdin) atomic orbitals, in second variation, and positive where parallel to the atom's spin.", "As a magnet it has no easy axis, and so no magnetic hardness.", "The dipolar part is summed over the spin density of the run without spin–orbit coupling. It leaves out each atom's field on itself, taking an atom to be all the points that lie nearest to it. With touching spheres as the atoms, it would be +0.004 meV per magnetic atom, in place of +0.005.", "In its projected form, r²SCAN sees the spin density only along the direction that is being tested, so a tilt of the spins away from that direction has no exchange field. Symmetry lets the spins cant when they lie along some of these directions. The projected form leaves out the energy of that canting, which can exceed the whole anisotropy, and reverse its sign.", "The finest k-mesh has 13,500 points. The directions' energies are summed on it by tetrahedra, which have no smearing but converge more slowly with the k-mesh. The density, the spin and orbital moments and the elements' shares have a Gaussian smearing of 0.1 eV. The PAW data and the cutoff, of 627 eV, are the defaults of the DFT code."]}, "run_times": {"this_property": ["r²SCAN single point (8 atoms, 500 k-points, spin-polarised): 16 s on 4 vCPUs (Intel Xeon).", "NumPy and SciPy, dipolar sum over the spin density: 3 s on 4 vCPUs (Intel Xeon).", "r²SCAN single point with force-theorem magnetic anisotropy, continued from the converged state, 2 runs (8 atoms, 500 k-points, spin-polarised): 2.8 min (4,000-point k-mesh for the non-self-consistent bands) and 8.2 min (13,500-point k-mesh for the non-self-consistent bands) on 4 vCPUs (Intel Xeon).", "Together these used 45 vCPU-minutes."]}}